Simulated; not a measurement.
{"formula": "Y6SeO12", "space_group": "R-3", "property": "point defect", "of": {"defect": "S on O's site", "site": ["O", "18f", 0.0436, 0.1772, 0.8925]}, "method": {"name": "r²SCAN supercell at one k-point, searched from several starting structures in PBEsol, corrected for its size, and set against HSE06's band edges", "program": "VASP 6.6.1, with our DFT code for the band edges and the permittivity, and pydefect 0.10.1 for the correction"}, "notes": ["The remaining notes are on the crystal's structure and ground state.", "The gap in r²SCAN is typically 20 to 30% too narrow, by our tests."], "caution": "Some of these results are doubtful; see the notes after them.", "structure": {"cell": {"a": 9.664, "c": 9.29}, "sites": [["Y", "18f", 0.045, 0.2554, 0.6456], ["Se", "3a", 0, 0, 0], ["O", "18f", 0.0337, 0.2266, 0.4033], ["O", "18f", 0.0436, 0.1772, 0.8925]], "relaxed_in": "r²SCAN", "starting_structure": "a guess, made by putting other elements into another crystal's structure, and relaxing or resizing it with learned potentials"}, "values": {"host_band_gap_eV": 3.92, "stable_charges": [3, 2, 0], "further_charges_may_be_stable": true, "transition_levels": [{"charges": "+3/+2", "above_valence_band_eV": 0.48, "below_conduction_band_eV": 3.44}, {"charges": "+2/0", "above_valence_band_eV": 1.51, "below_conduction_band_eV": 2.4}], "formation_energy_with_fermi_level_at_valence_band_top_eV": {"+3": 4.46, "+2": 4.94, "+1": 7.04, "0": 7.97}, "formation_energy_with_fermi_level_in_mid_gap_eV": 7.97, "growth_for_these_energies": {"chemical_potentials_from_elements_at_0_K_eV": {"S": -5.31, "O": -0.63}, "in_equilibrium_with": ["the phases into which the crystal would decompose, in its place", "solid Y₂O₃ from the Materials Project", "solid Y₂O₂(SeO₄) (structure by analogy)", "solid Y₂O₂(SO₄) (structure by analogy)", "solid Y₂(SeO₃)₃ (structure by analogy)"]}, "unpaired_electrons": {"+3": 1, "+2": 0, "0": 0}}, "ground_state": {"method": "r²SCAN", "program": "our DFT code", "energy_above_hull_meV_per_atom": 8, "magnetic_order": "none"}, "notes_on_the_results": {"notes": ["Charges from +4 to −2 were calculated, in a supercell of 76 atoms whose images lie 9.7 Å apart. There, at one mean-value k-point, away from Γ, VASP relaxed 24 defect structures with PBEsol, and then, with r²SCAN, the best at each charge that the defect held. A relaxation stops, often at its first step in the second functional, once it is predicted to gain under 4 meV more in the first or 8 meV in the second, and that gain is counted. One that runs out of steps may have up to 50 meV left. The size correction (after Kumagai and Oba) uses a static permittivity of 14.3 to 15.6 by axis. Of two sites it is on the one that is lowest at a charge of 0, by 2.08 eV in PBEsol. Its other charges were started only there, and on another site its levels may differ.", "Aligned by the mean electrostatic potential, HSE06's valence-band top lies 0.77 eV below r²SCAN's, and its conduction-band bottom 0.42 eV above r²SCAN's, whose gap is 2.72 eV with the supercell's settings. Unless it is said below, a deep level stays put while those edges move, so its depth changes by that edge's shift.", "The level (+2/0) takes more than one electron at once (negative U), and there the charge +1 lies 0.59 eV higher.", "At a charge of 0, it has 1 Se at 2.19 Å and 3 Y at 2.58 to 2.76 Å, where O had 1 Se at 1.84 Å and 3 Y at 2.41 to 2.61 Å. At a charge of +2, it has 1 O at 1.64 Å and 2 Y at 2.60 to 2.76 Å, where O had 1 Se at 1.84 Å and 3 Y at 2.41 to 2.61 Å (of which 1 Y is now 3.08 Å away and 1 Se is now 2.28 Å away), and lies 0.5 Å off the site, and one O atom has moved 1.2 Å towards the defect's site. At a charge of −2, it has 1 Se at 2.26 Å and 3 Y at 2.55 to 2.74 Å, where O had 1 Se at 1.84 Å and 3 Y at 2.41 to 2.61 Å, and lies 0.3 Å off the site. At a charge of +3, with one unpaired electron and 75% of the atoms' spin on one S and two O, it has 1 O at 1.57 Å, where O had 1 Se at 1.84 Å and 3 Y at 2.41 to 2.61 Å (of which 3 Y are now 2.68 to 3.16 Å away and 1 Se is now 2.26 Å away), and lies 0.5 Å off the site, and one O atom has moved 1.3 Å towards the defect's site.", "By these energies the crystal can't form from O₂ at 1000 K and 1 bar (−1.10 eV for O), so, of the growths that its competing phases allow, the one that needs the least of that gas is taken, whether or not it is the best. These energies put the crystal 8 meV per atom above its competing phases of other formulas, which is within the functional's error, so it is taken as level with them, which narrows the chemical potentials' range or fixes them.", "The following capture's numbers are only for information, and aren't settled, since the energy of one of its two charges isn't. At a charge of −2 the defect can capture a hole from the valence-band top, which frees 2.49 eV. The atoms then move, by 2.8 amu^½ Å in mass-weighted distance, and give 0.88 eV to phonons, so the emission peaks at 1.61 eV. Of that relaxation, 0.29 eV is the correction for the cell's size, mostly for the ions' polarisation beyond it. The motion and its forces are only those within the cell. By the forces that set off that motion, the phonons' mean energy is 52 meV, and so the Huang–Rhys factor is 17. That makes the band 0.50 eV wide at half its height in the cold, and 0.58 eV at 300 K. The two states' parabolas cross 0.73 eV up, which is the classical barrier to capture without light. Any error in HSE06's gap passes into these energies. This capture is at the level (−1/−2), 2.49 eV above the valence-band top and 1.43 eV below the conduction-band bottom. That isn't among the levels above, since the state at a charge of −1 misses being stable by 0.30 eV where it comes nearest. In that state, with one unpaired electron and 74% of the atoms' spin on one Se, three O and one S, it has 1 Se at 2.26 Å and 3 Y at 2.52 to 2.74 Å, where O had 1 Se at 1.84 Å and 3 Y at 2.41 to 2.61 Å, and lies 0.3 Å off the site.", "At a charge of −2, but for the move of the conduction-band bottom to HSE06's, electrons are bound hardly more deeply than in the perfect crystal, if at all, and may lie on the host. So that charge isn't counted. Whether a charge more negative than 0 is stable isn't known, since that turns on an energy that this method can't give.", "These numbers aren't settled, and are only for information. With the Fermi level at the valence-band top, the formation energy came out at 11.06 eV at a charge of −1 and 13.55 eV at −2. Counted from the valence-band top, the runs put the level (0/−2) at 2.79 eV.", "With the Fermi level at the valence-band top, the formation energy is 5.71 eV at a charge of +4. By these runs that charge is never stable, and in a larger cell the defect may not keep it.", "The level (+3/+2) lies inside r²SCAN's own valence band, and would leave the gap if it moved with that edge to HSE06's. By this method, the last hole at a charge of +3 is bound hardly more deeply, if at all, than one that traps itself in the perfect crystal, which gains 0.72 eV with its self-interaction avoided. So it may belong or pass to the host, and that charge may not be stable. An electron that might trap itself beside it wasn't sought. Only the nearest neighbours are listed, so longer bonds may be left out. HSE06 often makes so wide a gap too narrow, by a few tenths of an eV or, in the widest, by over 2 eV, so levels may lie further from one edge or both than is given, and one just inside the true gap may be missed. The edges' error also passes into the formation energies of charged states, and of those with a shallow or localised carrier."], "on_the_method": {"known_error": "This sort of defect wasn't checked systematically, but donors' levels deeper than 0.1 eV were 0.4 eV from measured ones on average, and anion vacancies' 0.6 eV; formation energies were 0.5 eV off for Schottky and Frenkel pairs, nearly all in halides, and a like calculation of neutral oxygen vacancies was 0.8 eV off."}}, "run_times": {"this_property": ["Our DFT code, r²SCAN single point (19 atoms, 54 k-points): 7 s on 4 vCPUs (Intel Xeon).", "Our DFT code, HSE06 single point with band energies (19 atoms, 54 k-points, bands at 1 k-point): 68 s on 16 vCPUs (Intel Xeon).", "Our DFT code, r²SCAN single point with band energies (19 atoms, 100 k-points, bands at 4 k-points): 12 s on 4 vCPUs (Intel Xeon).", "Our DFT code, r²SCAN DFPT Γ-point phonons, permittivity and Born charges with their ground state (19 atoms, 81 k-points, further k-points of its own for the field's response): 54 s on 16 vCPUs (AMD EPYC).", "pydefect, finite-size charge corrections, 34 runs: 2 to 10 s each on 4 vCPUs (AMD EPYC), summing to 2.4 min.", "Its runs, timed or not, include those on the perfect crystal, and any on an element, but not those behind its hull of competing phases."]}}